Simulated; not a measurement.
{"formula": "K2ZnSn2Se6", "space_group": "P4/ncc", "property": "relaxed structure and ground state", "method": {"name": "optB86b-vdW", "program": "VASP 6.6.1", "in_general": "The crystal is relaxed with density functional theory in VASP, a plane-wave PAW code, using optB86b-vdW, a nonlocal van der Waals functional, with spin. DFT starts from a learned potential's guess (PET-MAD or PET-OMat) where that lies near the starting structure, and from the starting structure too where the guess goes far. A few collinear magnetic orders are tried wherever a moment survives, and the relaxation keeps the starting symmetry unless such an order lowers it. All this is at 0 K, for perfectly ordered crystals, without zero-point energy, spin–orbit coupling or a Hubbard U. VASP gives the energies, forces and stresses, and our own optimiser moves the atoms and the cell, with the stress corrected for the finite cutoff."}, "structure": {"origin_choice": 2, "cell": {"a": 8.155, "c": 19.657}, "sites": [["K", "4c", 0.25, 0.25, 0.0254], ["K", "4c", 0.25, 0.25, 0.324], ["Zn", "4b", 0.75, 0.25, 0], ["Sn", "8e", 0.75, 0.25, 0.1612], ["Se", "8f", 0.0816, 0.9184, 0.25], ["Se", "16g", 0.0671, 0.5909, 0.0803]], "relaxed_in": "optB86b-vdW", "starting_structure": "a measured one from the Crystallography Open Database", "before_relaxation": {"space_group": "P4/ncc", "origin_choice": 2, "cell": {"a": 8.151, "c": 19.57}, "sites": [["K", "4c", 0.25, 0.25, 0.0252], ["K", "4c", 0.25, 0.25, 0.3234], ["Zn", "4b", 0.75, 0.25, 0], ["Sn", "8e", 0.75, 0.25, 0.1617], ["Se", "8f", 0.0853, 0.9147, 0.25], ["Se", "16g", 0.0711, 0.5924, 0.0815]]}}, "values": {"volume_Å3_per_atom": 29.71, "density_g_per_cm3": 4.34, "formation_energy_eV_per_atom": -0.725, "band_gap_eV": 1.38, "least_direct_gap_eV": 1.45, "magnetic_order": "none"}, "measured": ["Measured at an unlisted temperature: a = 8.151 Å and c = 19.570 Å (Zhou et al., Dalton Transactions, 2016; COD 7038846). The relaxed volume is 0.5% larger. In the measured cell, the relaxed fractional coordinates put every atom within 0.05 Å of its measured place."], "notes_on_the_results": {"notes": ["Relaxed K₂ZnSn₂Se₆: space group P4/ncc, 44 atoms in the primitive cell, 29.71 Å³ per atom, 4.34 g/cm³", "Neighbours: K1 has 8 Se (4 at 3.33 and 4 at 3.56 Å). K2 has 8 Se (4 at 3.36 and 4 at 3.45 Å). Zn has 4 Se at 2.53 Å [ZnSe₄ tetrahedron, angles 103 to 113°]. Sn has 4 Se (2 at 2.54 and 2 at 2.61 Å) [SnSe₄ tetrahedron, angles 96 to 117°]. Se1 has 2 Sn at 2.61 Å (84° apart) and 2 K at 3.36 Å. Se2 has 1 Zn at 2.53 Å, 1 Sn at 2.54 Å (Zn–Se–Sn 77°) and 3 K (1 at 3.33, 1 at 3.45 and 1 at 3.56 Å). The shortest Zn–Sn distance is 3.17 Å, Sn–Sn 3.49 Å and K–K 3.96 Å.", "Formation energy: −0.725 eV per atom, from bcc K (space group Im-3m), hcp Zn (space group P6_3/mmc), white Sn (space group I4_1/amd; optB86b-vdW puts this form 23 meV per atom lower than grey Sn) and trigonal Se (space group P3_121).", "Magnetism: no moments survive from a start with parallel spins.", "Band gap (optB86b-vdW): 1.38 eV, indirect, from a point near k = (0.23, 0.23, 0) to Γ. At their nearest, the two edges' k-points lie 0.25 Å⁻¹ apart. The least direct gap is 1.45 eV, at Γ. Here k is in the reciprocal axes of the conventional cell."]}, "run_times": {"this_calculation": ["The learned potential PET-MAD, first guess at the structure, which DFT may not use (44 atoms): 12 s on 4 vCPUs (Intel Xeon).", "VASP, optB86b-vdW single point, 2 runs (44 atoms): 6.4 min (9 k-points, spin-polarised, light settings) and 11 min (16 k-points) on 32 vCPUs.", "The learned potential PET-OMat, finite-difference Hessian to precondition DFT's relaxation (44 atoms): 7 s on 4 vCPUs (AMD EPYC).", "VASP, optB86b-vdW relaxation (44 atoms, 9 k-points, 4 steps): 15 min on 32 vCPUs (AMD EPYC).", "VASP, optB86b-vdW single point with band energies (44 atoms, 8 k-points, bands at 81 k-points): 53 min on 32 vCPUs (AMD EPYC).", "Together these used 46 vCPU-hours."]}}